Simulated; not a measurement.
{"material": "amorphous Co₃₈Ni₃₃B₂₉", "nominal_atomic_percent": {"B": 29.0, "Co": 38.0, "Ni": 33.0}, "how_its_cells_were_made": "The learned potential PET-OMat-S 1.0 cooled 4 melts of about 100 atoms (starting temperature 2500 to 2600 K) at 68 to 72 K/ps, with its pressure corrected to DFT's, to 45% of their starting temperature, and then to 300 K in a few ps. VASP, in r²SCAN at one k-point, with collinear spin from a ferromagnetic start, then relaxed each glass's atoms and volume at 0 K. So fast a quench leaves more disorder than a real glass has, and the composition may really crystallise or unmix.", "cell": "Number 4 of 4. One cell's values scatter about the glass's.", "atoms_in_the_cell": {"B": 29, "Co": 39, "Ni": 33}, "structure": {"method": "A learned potential's quench, relaxed in r²SCAN by VASP.", "cubic_cell_side_angstrom": 9.757, "positions_angstrom": {"B": [[3.8, 3.34, 4.18], [1.06, 8.56, 3.88], [1.96, 6.62, 2.46], [3.87, 6.35, 4.83], [8.26, 4.24, 7.06], [1.0, 9.31, 9.56], [4.35, 8.7, 7.6], [8.64, 2.79, 8.14], [3.43, 2.43, 0.78], [2.84, 3.32, 7.33], [1.51, 2.95, 6.0], [8.57, 6.71, 0.93], [8.81, 8.26, 1.7], [1.19, 5.11, 3.19], [5.14, 5.46, 8.6], [1.93, 8.48, 5.5], [4.46, 0.45, 4.99], [5.89, 5.11, 2.63], [7.36, 9.02, 8.66], [6.7, 4.65, 5.96], [5.68, 2.32, 8.28], [0.02, 0.29, 6.57], [0.23, 2.33, 1.73], [1.21, 5.09, 9.17], [5.35, 1.71, 2.75], [7.65, 1.47, 5.12], [6.09, 3.88, 1.07], [5.48, 7.94, 1.15], [8.04, 7.52, 4.41]], "Co": [[0.82, 6.36, 6.99], [9.46, 0.9, 8.57], [1.13, 8.37, 1.72], [7.22, 0.96, 2.99], [3.07, 9.76, 6.54], [3.42, 7.71, 1.39], [2.88, 4.69, 5.7], [2.99, 8.79, 3.59], [2.24, 3.34, 9.18], [6.79, 3.27, 2.89], [4.45, 3.51, 2.21], [7.97, 3.54, 4.85], [4.61, 3.77, 9.46], [9.34, 4.01, 2.75], [7.58, 5.43, 3.68], [1.66, 7.1, 9.25], [8.47, 7.59, 7.43], [4.78, 6.1, 6.62], [3.45, 2.18, 5.81], [9.14, 8.26, 9.51], [5.25, 4.66, 4.53], [8.91, 9.13, 3.4], [1.46, 0.79, 2.71], [3.6, 1.43, 3.51], [1.82, 6.66, 4.65], [1.64, 1.38, 0.35], [8.52, 5.89, 5.84], [1.63, 1.57, 7.52], [6.77, 9.21, 4.77], [7.06, 2.61, 6.83], [2.89, 7.32, 6.87], [7.16, 9.38, 1.03], [1.33, 0.7, 5.07], [9.34, 0.49, 1.26], [9.58, 6.76, 3.32], [5.27, 9.31, 2.77], [1.81, 2.95, 4.03], [7.15, 7.41, 2.45], [3.52, 0.37, 1.35]], "Ni": [[5.72, 2.07, 4.74], [0.56, 4.03, 7.48], [9.62, 8.25, 5.49], [3.14, 5.15, 3.27], [6.89, 7.2, 9.57], [0.45, 4.57, 5.04], [5.53, 1.8, 0.8], [7.04, 3.76, 9.02], [9.27, 1.82, 3.67], [0.54, 5.69, 1.24], [9.7, 3.47, 0.02], [5.41, 0.66, 6.83], [7.71, 5.02, 1.28], [5.31, 9.37, 9.31], [2.89, 9.2, 8.98], [5.25, 5.81, 0.95], [4.94, 3.77, 7.05], [9.01, 5.72, 8.9], [6.18, 8.1, 7.25], [7.97, 2.4, 1.13], [1.91, 3.41, 1.79], [3.04, 5.24, 8.09], [1.01, 8.75, 7.56], [2.89, 5.4, 0.79], [4.58, 8.27, 5.35], [7.19, 1.23, 8.88], [9.36, 2.15, 6.22], [6.88, 5.71, 7.64], [3.85, 1.63, 8.55], [6.38, 6.81, 5.14], [4.89, 6.87, 3.17], [7.87, 0.15, 6.75], [4.32, 7.2, 8.94]]}}, "density": {"method": "The volume that VASP's r²SCAN gave after the learned potential's quench.", "known_error": "Against 31 measured amorphous metals it was 3% high on average, and its root-mean-square error in a change was 9%.", "g_per_cm3": 8.13}}